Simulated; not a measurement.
{"formula": "K3BAs2", "space_group": "C2/c", "property": "point defect", "of": {"defect": "C on As's site"}, "method": {"name": "r²SCAN+rVV10 supercell at one k-point, searched from several starting structures in PBEsol, corrected for its size, and set against HSE06's band edges", "program": "VASP 6.6.1, with our DFT code for the band edges and the permittivity, and pydefect 0.10.1 for the correction", "known_error": "Twenty-four acceptors' levels were 0.26 eV from measured ones on average, and mostly too deep, and localised holes were up to 0.8 eV too deep; formation energies were 0.5 eV off for Schottky and Frenkel pairs, nearly all in halides, and a like calculation of neutral oxygen vacancies was 0.8 eV off."}, "notes": ["Charges from +1 to −1 were calculated, in a supercell of 48 atoms whose images lie 10.5 Å apart. There, at one mean-value k-point, away from Γ, VASP relaxed nine defect structures with PBEsol, and then, with r²SCAN+rVV10, the best at each charge that the defect held. A relaxation stops, often at its first step in the second functional, once it is predicted to gain under 4 meV more in the first or 8 meV in the second, and that gain is counted. One that runs out of steps may have up to 50 meV left. The size correction (after Kumagai and Oba) uses a static permittivity of 6.6 to 11.4 by axis.", "Only the nearest neighbours are listed, so longer bonds may be left out.", "The remaining notes are on the crystal's structure and ground state.", "The gap in r²SCAN+rVV10 is typically 20 to 30% too narrow, by our tests."], "caution": "Some of these results are doubtful; see the notes after them.", "structure": {"cell": {"a": 9.483, "b": 8.987, "c": 9.194, "beta": 111.88}, "sites": [["K", "4e", 0, 0.1475, 0.25], ["K", "8f", 0.2025, 0.4467, 0.982], ["B", "4e", 0, 0.7838, 0.25], ["As", "8f", 0.1324, 0.2214, 0.6424]], "relaxed_in": "r²SCAN+rVV10", "starting_structure": "a calculated one from the Materials Project"}, "values": {"host_band_gap_eV": 2.1, "stable_charges": [0, -1], "further_charges_may_be_stable": true, "transition_levels": [{"charges": "0/-1", "above_valence_band_eV": 1.35, "below_conduction_band_eV": 0.75, "kind": "hole localised at the defect"}], "formation_energy_with_fermi_level_at_valence_band_top_eV": {"0": 2.24, "-1": 3.59}, "formation_energy_with_fermi_level_in_mid_gap_eV": 2.24, "growth_for_these_energies": {"favours_the_defect": "most", "chemical_potentials_from_elements_at_0_K_eV": {"C": -0.18, "As": -0.92}, "in_equilibrium_with": ["solid K₅As₄ from the Materials Project", "solid K₃As from the Materials Project", "solid KB₅C from our own calculations"]}, "unpaired_electrons": {"0": 1, "-1": 0}, "capture_of_a_carrier": {"charge_before": 0, "captures": "electron", "zero_phonon_line_eV": 0.75, "relaxation_energy_eV": 0.38, "mean_phonon_energy_meV": 38, "huang_rhys_factor": 9.8, "classical_barrier_to_nonradiative_capture_eV": 0.1, "emission_peak_if_radiative_eV": 0.38, "emission_width_at_300_K_eV": 0.36}}, "ground_state": {"method": "r²SCAN+rVV10", "program": "our DFT code", "energy_above_hull_meV_per_atom": 0, "magnetic_order": "none"}, "notes_on_the_results": {"notes": ["Aligned by the mean electrostatic potential, HSE06's valence-band top lies 0.16 eV below r²SCAN+rVV10's, and its conduction-band bottom 0.14 eV above r²SCAN+rVV10's, whose gap is 1.81 eV with the supercell's settings. Unless it is said below, a deep level stays put while those edges move, so its depth changes by that edge's shift.", "At the level (0/−1) the hole is localised on and around one C (one with 1 B and 6 K neighbours). Its energy is taken from the orbital that it empties, in the distorted cell with that orbital filled, since r²SCAN would spread it out, and moves with the valence-band top from r²SCAN to HSE06. It isn't known whether the defect can turn positive, since no starting structure put a second hole into the first one's distortion.", "At a charge of −1, it has 1 B at 1.39 Å, where As had 1 B at 1.87 Å. At a charge of 0 the defect has the localised hole. 32% of its orbital is on one C, with 31% on one As and 8% on one B nearby. The C's bond to B, of 1.39 Å, lengthens by 0.01 Å, and its 6 bonds to K, of 3.02 to 3.38 Å, lengthen by between 0.02 and 0.15 Å.", "At a charge of 0 the defect can capture an electron from the conduction-band bottom, which frees 0.75 eV. The atoms then move, by 2.7 amu^½ Å in mass-weighted distance, and give 0.38 eV to phonons, so the emission peaks at 0.38 eV. Of that relaxation, 0.19 eV is the correction for the cell's size, mostly for the ions' polarisation beyond it. The motion and its forces are only those within the cell. By the forces that set off that motion, the phonons' mean energy is 38 meV, and so the Huang–Rhys factor is 9.8. That makes the band 0.28 eV wide at half its height in the cold, and 0.36 eV at 300 K. The two states' parabolas cross 0.10 eV up, which is the classical barrier to capture without light. Any error in HSE06's gap passes into these energies. Stiff modes rule the phonons' mean energy, so the Huang–Rhys factor is a lower bound. In our tests in GaN, this method's emission peaks were 0.15 to 0.9 eV too low.", "These further numbers aren't settled. A state at a charge of +1 isn't counted, since this method can't put a further, loosely held hole on the same footing as the trapped first one. If it is counted, then by r²SCAN+rVV10's own states, at +1, 0 and −1, without the trapped one, (+1/0) lies 0.01 eV above the valence-band top."]}, "run_times": {"this_property": ["Our DFT code, r²SCAN single point, 2 runs (12 atoms): 8 s (32 k-points) and 21 s (128 k-points) on 4 vCPUs (AMD EPYC).", "Our DFT code, r²SCAN single point with band energies (12 atoms, 32 k-points, bands at 72 k-points): 10 s on 16 vCPUs (AMD EPYC).", "Our DFT code, r²SCAN single point with band energies, 2 runs (12 atoms, 32 k-points): 11 s (bands at 15 k-points) and 15 s (bands at 21 k-points) on 4 vCPUs (AMD EPYC).", "Our DFT code, HSE06 single point with band energies (12 atoms, 45 k-points, bands at 4 k-points): 2.8 min on 16 vCPUs (AMD EPYC).", "Our DFT code, r²SCAN single point with band energies (12 atoms, 75 k-points, bands at 4 k-points): 11 s on 4 vCPUs (AMD EPYC).", "Our DFT code, r²SCAN DFPT Γ-point phonons, permittivity and Born charges with their ground state (12 atoms, 45 k-points, further k-points of its own for the field's response): 36 s on 16 vCPUs (AMD EPYC).", "pydefect, finite-size charge corrections, 14 runs: 2 to 3 s each on 4 vCPUs, summing to 32 s.", "Its runs, timed or not, include those on the perfect crystal, and any on an element, but not those behind its hull of competing phases."]}}